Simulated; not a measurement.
{"formula": "Pb5Zr2Ti3O15", "space_group": "Pmm2", "property": "surface energy and band edges", "of": {"face": "(0 2 1)", "terminations": ["O, with TiO at 0.35 Å beneath it as cut", "O, with Pb at 0.12 Å and Ti at 0.37 Å beneath it as cut"]}, "method": {"name": "r²SCAN on a slab", "program": "dft"}, "notes": ["The cut parts a slightly buckled plane of atoms, and a face that ends in the whole plane can have very different values.", "The cut breaks 9.3 Pb–O (2.46 to 2.90 Å), 3.5 Zr–O (1.96 to 2.40 Å) and 2.3 Ti–O (1.74 to 1.94 Å) bonds per nm², besides 2.3 Pb–O (2.84 Å) contacts, for the two new faces together.", "The slab's two sides differ, so its energy and stress are their means, and any pair of numbers is in the order of the terminations.", "The slab is bare and stoichiometric. A learned potential (PET-OMat) chose its cut.", "The values leave out spin–orbit coupling.", "The remaining notes are on the crystal's structure and ground state.", "The gap in r²SCAN is typically 20 to 30% too narrow, by our tests."], "caution": "Some of these results are doubtful; see the notes after them.", "structure": {"cell": {"a": 3.986, "b": 19.749, "c": 4.356}, "sites": [["Pb", "1a", 0, 0, 0], ["Pb", "2g", 0, 0.2096, -0.0001], ["Pb", "2g", 0, 0.4034, -0.0016], ["Zr", "2h", 0.5, 0.1049, 0.4406], ["Ti", "1d", 0.5, 0.5, 0.447], ["Ti", "2h", 0.5, 0.3066, 0.4475], ["O", "1b", 0, 0.5, 0.3573], ["O", "1c", 0.5, 0, 0.3588], ["O", "1d", 0.5, 0.5, 0.8467], ["O", "2g", 0, 0.1051, 0.3404], ["O", "2g", 0, 0.3064, 0.3561], ["O", "2h", 0.5, 0.1039, 0.89], ["O", "2h", 0.5, 0.2108, 0.3495], ["O", "2h", 0.5, 0.3062, 0.8479], ["O", "2h", 0.5, 0.4034, 0.3455]], "relaxed_in": "r²SCAN", "starting_structure": "a calculated one from the Materials Project", "slab": {"atoms": 125, "thickness_A": 19.9, "surface_cell": {"a": 3.99, "b": 21.58, "gamma": 90.0}}}, "values": {"mean_surface_energy_J_per_m2": null, "ionisation_energy_eV": null, "electron_affinity_eV": null}, "ground_state": {"method": "r²SCAN", "program": "dft", "energy_above_hull_meV_per_atom": 27, "magnetic_order": "none"}, "notes_on_the_results": {"notes": ["As cut, the slab has an electric field inside, from a polar cut or from charge that passes between its sides, and it wasn't relaxed. Another termination of this face needn't have one. Such a field tilts a slab's levels, and makes its energy depend on its thickness. So its figures are unreliable, and none is given as a value."], "on_the_method": {"known_error": "None applies, since it gives no value."}}, "run_times": {"this_property": ["The learned potential PET-OMat, first guess at the structure, which DFT may not use (25 atoms): 10 s on 4 vCPUs (AMD EPYC).", "The learned potential PET-OMat, screening and relaxations of candidate slabs, 4 runs (at most 128 atoms): from 90 s (1 face) to 8.7 min (14 faces) on 16 vCPUs (AMD EPYC), summing to 15 min.", "r²SCAN single point, 19 runs: from 15 s (75 atoms, 3 k-points, cell with vacuum) to 8.8 min (125 atoms, 42 k-points, cell with vacuum) on 16 vCPUs (AMD EPYC), summing to 48 min.", "r²SCAN single point, 4 runs: from 22 s (25 atoms, 42 k-points) to 50 s (50 atoms, 8 k-points, cell with vacuum) on 4 vCPUs (AMD EPYC), summing to 2.2 min.", "r²SCAN relaxation in a fixed cell, 5 runs (cell with vacuum): from 36 s (50 atoms, 10 k-points, 9 steps) to 88 s (100 atoms, 10 k-points, 9 steps) on 16 vCPUs (AMD EPYC), summing to 4.8 min.", "r²SCAN single point with band energies, 2 runs (cell with vacuum): 2.5 min (125 atoms, 10 k-points, bands at 15 k-points) and 2.7 min (100 atoms, 18 k-points, bands at 26 k-points) on 16 vCPUs (AMD EPYC).", "r²SCAN single point with band energies, 2 runs (25 atoms, 30 k-points, bands at 1 k-point): 17 to 18 s each on 4 vCPUs (AMD EPYC).", "HSE06 single point with band energies (25 atoms, 30 k-points, bands at 5 k-points): 51 s on 16 vCPUs (AMD EPYC).", "HSE06 single point, 2 runs (cell with vacuum): 1.9 min (50 atoms, 8 k-points) and 2.2 min (75 atoms, 3 k-points) on 16 vCPUs (AMD EPYC).", "Together these used 21 vCPU-hours.", "These runs were for 7 cuts of its faces together."]}}